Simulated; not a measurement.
{"formula": "Cs2YbInI6", "space_group": "Fm-3m", "property": "electric field gradients and quadrupole couplings", "method": {"name": "r²SCAN+rVV10", "program": "dft", "known_error": "In our tests on 74 crystals, none a known magnet or with a U, 83 quadrupole couplings lay typically 10% from the measured ones, but small ones can be far off, and in four salts with nearly degenerate d orbitals Fe's Mössbauer splittings were mostly 1.6 to 3 times too large."}, "notes": ["The gradients are for atoms at rest. Vzz is the tensor's principal value of largest size. A coupling is the size of eQVzz/h, for the isotope's tabulated quadrupole moment Q (Stone, IAEA, INDC(NDS)-0833, 2021).", "Spin–orbit coupling is left out, which can move the gradients at and beside Yb, In and I. In our tests it moved some heavy elements' by next to nothing, and Bi's in Bi₂Se₃ by over half.", "The gradients are those of the magnetic state, whose order, uneven filling of the orbitals or slight distortion can give a site a gradient or an asymmetry that the structure's symmetry forbids. Where it makes a site's atoms differ, the largest is given. An NQR line leaves out the hyperfine field of that order, which would split it.", "The remaining notes are on the crystal's structure and ground state.", "r²SCAN binds trivalent Yb too weakly, by about 0.6 eV for each Yb atom beyond its usual error, and divalent YbCl₂ by 0.4, in our tests against measurement. It also puts Yb's filled 4f levels too high, which narrows the gap of a compound of divalent Yb or closes it.", "r²SCAN+rVV10 can give a metal moments that are too large, or that the real one lacks, and can choose the wrong order."], "caution": "Some of these results are doubtful; see the notes after them.", "structure": {"cell": {"a": 12.261}, "sites": [["Cs", "8c", 0.25, 0.25, 0.25], ["Yb", "4a", 0, 0, 0], ["In", "4b", 0.5, 0.5, 0.5], ["I", "24e", 0.2459, 0, 0]], "relaxed_in": "r²SCAN+rVV10", "starting_structure": "a guess, made by putting other elements into another crystal's structure, and relaxing or resizing it with learned potentials"}, "values": {"sites": {"Cs": {"Vzz_1e21_V_per_m2": -0.02}, "Yb": {"Vzz_1e21_V_per_m2": null}, "In": {"Vzz_1e21_V_per_m2": -0.05, "asymmetry": 0.0, "isotope": "115In", "quadrupole_coupling_size_MHz": 0.897, "highest_NQR_line_MHz": 0.149}, "I": {"Vzz_1e21_V_per_m2": 24.3, "asymmetry": 0.02, "Vzz_axis": "along ⟨100⟩ (along its bonds to In and Yb)", "isotope": "127I", "quadrupole_coupling_size_MHz": 405, "highest_NQR_line_MHz": 122}}}, "ground_state": {"method": "r²SCAN+rVV10", "program": "dft", "energy_above_hull_meV_per_atom": 46, "magnetic_order": "antiferromagnetic", "kind_of_order_is_decided_in_this_method": false}, "notes_on_the_results": {"notes": ["In 10²¹ V/m², Vzz comes out as −0.71 (asymmetry 0.00) at Yb. That isn't given as a value, since the f shell may be partly filled, and this calculation can't be relied on for which of its orbitals are filled.", "Among the atoms of I, Vzz lies along 3 different directions.", "By Löwdin's projections, I's p orbital along the axis of Vzz holds 1.65 electrons, and the two across it 1.83 each on average. These counts move charge from anions to cations, so they compare only between sites with like neighbours, and to about 0.03 electron. In our tests an imbalance of under 0.2 electron followed the gradient poorly.", "At Cs and In, a coarser mesh of k-points may change the gradient by up to a quarter, or by 0.04 × 10²¹ V/m² where it is small.", "At Cs the asymmetry comes out as 0.00, and 133Cs's coupling and highest NQR line as 0.0013 and 0.0003 MHz. Only Vzz is given as a value, and it shows only that the gradient is near zero, since in a metal so small a one may be mostly the k-mesh's noise.", "The remaining notes are on the crystal's structure and ground state.", "The magnetic order is undecided, since the lowest states are too close to rank with confidence.", "In its magnetic order, a distortion shifts atoms by up to 0.02 Å, which is averaged out in the structure that is given.", "With an open 4f shell on Yb, the crystal may really have a gap: in our tests r²SCAN left none in NaYbS₂, to which HSE06 gave 2.2 eV."]}, "run_times": {"this_property": ["r²SCAN+rVV10 single point with electric field gradients (20 atoms, 256 k-points, spin-polarised): 5.6 min on 32 vCPUs (Intel Xeon).", "r²SCAN+rVV10 single point with electric field gradients (20 atoms, 108 k-points, spin-polarised): 3.8 min on 16 vCPUs (Intel Xeon).", "r²SCAN+rVV10 single point (20 atoms, 108 k-points, spin-polarised): 5.2 min on 16 vCPUs (Intel Xeon).", "Together these used 5.4 vCPU-hours."]}}